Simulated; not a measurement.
{"formula": "DyRh2Si2", "space_group": "I4/mmm", "property": "vacancy", "of": {"defect": "Rh vacancy", "charge": 0}, "method": {"name": "r²SCAN supercell, relaxed in a fixed cell", "program": "our DFT code", "known_error": "In 25 pure metals the vacancy's energy was 0.3 eV from the measured one on average and up to 1.1 eV off; no alloy or metallic compound was checked, and of magnetic compounds only two oxides, whose O vacancies were 0.3 and 0.9 eV too high."}, "notes": ["It is in a supercell of 60 atoms that repeats every 9.9 Å.", "The 4f electrons of Dy are held in the core, so their moments are left out, and their number can't change beside a vacancy.", "In the compound the chemical potential of Rh is at most its element's, and wherever it is lower, the vacancy costs less by as much.", "The remaining notes are on the crystal's structure and ground state.", "Dy is calculated as trivalent, with its 4f electrons held in the core, so their moment and levels are left out. Its PAW file is pslibrary's, regenerated with an added f projector that was set by agreement with VASP."], "values": {"formation_energy_with_its_atom_put_in_its_element_eV": 2.84, "the_same_with_no_atom_moved_eV": 3.09, "element_as": "fcc Rh (space group Fm-3m)", "change_of_net_moment_without_4f_moments_muB": 0.0}, "structure": {"cell": {"a": 4.034, "c": 9.937}, "sites": [["Dy", "2a", 0, 0, 0], ["Rh", "4d", 0, 0.5, 0.25], ["Si", "4e", 0, 0, 0.3778]], "relaxed_in": "r²SCAN", "starting_structure": "a calculated one from the Materials Project"}, "ground_state": {"method": "r²SCAN", "program": "our DFT code", "energy_above_hull_meV_per_atom": 0, "magnetic_order_without_4f_moments": "none"}, "notes_on_the_results": {"notes": ["Relaxing moves the nearest atoms: 4 Si by 0.15 Å inwards; 4 Rh by 0.02 Å outwards.", "A learned potential (PET-OMat) gave DFT its first guess, and found no other low minimum by pushing the atoms around this vacancy."]}, "run_times": {"this_property": ["The learned potential PET-OMat, relaxations of a supercell with a vacancy (59 atoms, 1 defect position): 32 s on 16 vCPUs (AMD EPYC).", "Our DFT code, r²SCAN relaxation in a fixed cell, 2 runs (16 k-points, 4 steps): 20 s (59 atoms) and 45 s (60 atoms) on 16 vCPUs (Intel Xeon).", "Our DFT code, r²SCAN single point, 4 runs (59 atoms): from 20 s (16 k-points) to 3.5 min (144 k-points) on 16 vCPUs (Intel Xeon), summing to 5.8 min.", "Our DFT code, r²SCAN single point, 2 runs (5 atoms): 8 s (192 k-points) and 17 s (1,728 k-points) on 4 vCPUs (Intel Xeon).", "Together these used 2.0 vCPU-hours.", "Its runs, timed or not, include those on the perfect crystal, but not any shared ones behind its element's energy."]}}